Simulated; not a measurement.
{"material": "amorphous Si₀.₆B₀.₄O₀.₇₂N₀.₇₂ on Ge", "family": "amorphous insulators on silicon, germanium and other cubic channels", "design": {"channel": "Ge", "host": "Si", "guest": "B", "share": 0.4, "nitrogen": 0.5}, "what": "band alignment of amorphous Si₀.₆B₀.₄O₀.₇₂N₀.₇₂ and Ge(001), as the mean of 10 stacks", "method": "A stack is periodic, with two abrupt interfaces on Ge(001), and has no native oxide, interlayer, hydrogen or fixed charge. The insulator has just enough extra anions to take the electrons of the faces' cut bonds. The insulator was melted and quenched between the faces by the learned potential PET-MAD, with every mass set to 25 u, under restraints that keep the channel whole, its back bonds free of anions, the anions apart and the film unpolarised. Then r²SCAN relaxed it for up to about eight steps at one k-point, with the channel's inner planes held, and lined up the two sides by the potentials at their atoms. The insulator's edges are medians over 6 cells of the glass alone, which PET-MAD quenched and r²SCAN relaxed. They are from PBE0 with 1/ε∞ of exact exchange, in one snapshot of PET-MAD's zero-point and 300 K vibrations. The channel's edges are HSE06's at r²SCAN's lattice, with the valence edge raised as spin–orbit coupling raises r²SCAN's. The code is our DFT code, but for the channel's lattice and spin–orbit shift and the glass's ε∞, which are VASP's. The optical permittivity is from r²SCAN in VASP.", "check_against_measurements": {"summary": "This method failed its check, against internal photoemission from one group on 12 channels and photoemission from seven groups on silicon. Between channels, a change in the insulator's conduction edge over the channel's valence edge was 0.68 eV off (root mean square), where 0.5 was allowed and predicting no change gives 0.70. A change of insulator was 0.69 eV off for electrons, against 0.64, and 0.87 for holes, against 0.92. Without silica, both were about twice as far off as predicting no change. Against internal photoemission, the conduction edges of insulators other than silica lay 0.5 eV too low on silicon, on average, and 0.5 eV too high on germanium. Barriers for holes were 0.7 eV too high on average, and Al₂O₃'s and HfO₂'s on silicon 0.9 to 2.3 eV too high. Nine of the alloy channels weren't compared, SiGe among them. The channel's gap, which the barrier for electrons subtracts, is unchecked, as are the density, the permittivity and the bonds.", "properties": {}}, "caveats": ["The potential feels no long-range field, and it sets where the ions near the interface end up, and so the interface's dipole. Melting eight pairs again in r²SCAN moved their mean barriers by up to 0.7 eV, and the standard errors leave that out.", "A stack has a gap if r²SCAN gives it over 0.3 eV at its one k-point. The others are averaged in, and the mean is unsound if they are the majority.", "By our own rule, a cell is partly crystallised if its cations' strongest Bragg peak is over half a perfect crystal's. Glassy ones have 0.15 to 0.4 of it, and some lie between.", "The hybrid's gaps of these glasses can miss those of real films by about 2 eV either way. Silica's is 9.9 eV against a measured 8.9 (Afanas'ev and Stesmans, 2000)."], "percent_of_stacks_with_a_gap": 10.0, "channel_gap_ev": 0.618, "values": {"electron_barrier_ev": null, "hole_barrier_ev": null, "insulator_gap_ev": 6.737, "density_g_cm3": 2.276, "optical_permittivity": 2.76}, "standard_errors_of_sampling": {"electron_barrier_ev": 0.218, "hole_barrier_ev": 0.192, "insulator_gap_ev": 0.127, "density_g_cm3": 0.041, "optical_permittivity": 0.036}, "standard_deviation_between_stacks_ev": 0.575, "with_the_glass_edges_from": {"r2scan": {"electron_barrier_ev": null, "hole_barrier_ev": null}, "hse06": {"electron_barrier_ev": null, "hole_barrier_ev": null}, "dielectric_dependent_pbe0_at_rest": {"electron_barrier_ev": null, "hole_barrier_ev": null}}, "partly_crystallised_but_counted_with_the_rest": {"stacks": "0 of 10", "cells_of_the_glass": "0 of 6"}, "definitions": "The barrier for holes is the channel's valence edge less the insulator's, and that for electrons is the insulator's conduction edge less the channel's. By our own rule, the glass's valence edge passes over one filled level for every 20 anions, which in oxides usually puts it 0.2 to 0.7 eV under the highest, and with nitrogen can put it further. Its conduction edge passes over up to as many empty levels that are spread over fewer than ten atoms.", "notes_on_the_results": {"why_null": "Most of this design's stacks have no gap, so charge can cross their interfaces and pin the line-up. The mean barriers are left null, as are those of each stack with no gap."}, "run_times": ["r²SCAN and HSE06 on the channel's crystal in our DFT code (8 atoms): 44 s on 16 vCPUs (Intel Xeon).", "melt, quench and vibrations of the glass with PET-MAD, 6 runs (134 atoms): 2,565 to 3,136 s each on 4 vCPUs (AMD EPYC).", "r²SCAN relaxation of the glass in our DFT code, 6 runs (134 atoms): 119 to 272 s each on 16 vCPUs (AMD EPYC).", "levels of the glass in our DFT code, once with HSE06 and twice with dielectric-dependent PBE0, 6 runs (134 atoms): 158 to 208 s each on 16 vCPUs (AMD EPYC).", "melt and quench of the insulator on the channel with PET-MAD, 10 runs (264 atoms): 632 to 1,518 s each on 16 vCPUs (AMD EPYC, Intel Xeon).", "r²SCAN relaxation of the stack in our DFT code, 10 runs (264 atoms): 298 to 759 s each on 16 vCPUs (AMD EPYC, Intel Xeon)."]}